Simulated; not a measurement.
{"formula": "Ca2Sn", "space_group": "Pnma", "property": "electronic permittivity and Born charges", "method": {"name": "HSE06 perturbation theory, with the ions held, on the structure from r²SCAN", "program": "dft", "known_error": "In our tests of HSE06 on 19 crystals without moments, the electronic permittivity was typically 2% from the measured one, and at worst 35% too low."}, "notes": ["The structure's stability wasn't tested in HSE06.", "The remaining notes are on the crystal's structure and ground state.", "The ground state's two gaps alone don't show whether spin–orbit coupling has inverted the bands."], "caution": "Some of these results are doubtful; see the notes after them.", "values": {"electronic_permittivity": null, "refractive_index": null, "principal_refractive_indices": null, "birefringence": null, "reflectance_below_the_gap": null, "electronic_polarisability_Å3_per_formula_unit": null, "electronic_permittivity_tensor": null, "born_charges_e": null}, "structure": {"cell": {"a": 7.926, "b": 5.067, "c": 9.532}, "sites": [["Ca", "4c", 0.0216, 0.25, 0.1839], ["Ca", "4c", 0.1574, 0.25, 0.5715], ["Sn", "4c", 0.2508, 0.25, 0.8921]], "relaxed_in": "r²SCAN", "starting_structure": "a calculated one from the Materials Project"}, "ground_state": {"method": "r²SCAN", "program": "dft", "energy_above_hull_meV_per_atom": 0, "magnetic_order": "none"}, "notes_on_the_results": {"notes": ["The numbers that follow are only as calculated, and are too unsure to count as results. The response to a field didn't converge with the k-points of our usual mesh, and no finer one was run.", "Electronic permittivity ε∞, with the ions held: 13.70 along a, 12.22 along b and 13.10 along c, with a mean of 13.01. Well below the gap and above the vibrations, the mean gives a refractive index of 3.606, and the birefringence is 0.206.", "Born charges in e, as means over directions: Ca1 +2.16 (principal values +1.91, +2.20 and +2.36), Ca2 +1.69 (principal values +1.49, +1.66 and +1.93), Sn −3.85.", "Where the gap without exact exchange is narrow or closed, as it is here, HSE06's electronic permittivity can be far off.", "Spin–orbit coupling may invert the bands, and these values, which leave it out, could then be far off.", "The remaining notes are on the crystal's structure and ground state.", "In r²SCAN, a gap as narrow as this crystal's is often half the real one, or less."]}, "run_times": {"this_property": ["HSE06 single point (12 atoms, 24 k-points): 22 s on 16 vCPUs (AMD EPYC).", "HSE06 DFPT permittivity and Born charges with their ground state (12 atoms, 24 k-points): 18 min on 32 vCPUs (AMD EPYC).", "Together these used 9.8 vCPU-hours."]}}